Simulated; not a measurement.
{"formula": "Y3Cu3Sb4", "space_group": "I-43d", "property": "point defect", "of": {"defect": "Mg on Y's site"}, "method": {"name": "r²SCAN supercell at one k-point, searched from several starting structures in PBEsol, corrected for its size, and set against HSE06's band edges", "program": "VASP 6.6.1, with our DFT code for the band edges and the permittivity, and pydefect 0.10.1 for the correction", "known_error": "Twenty-four acceptors' levels were 0.26 eV from measured ones on average, and mostly too deep; formation energies were 0.5 eV off for Schottky and Frenkel pairs, nearly all in halides, and a like calculation of neutral oxygen vacancies was 0.8 eV off."}, "notes": ["Charges from +1 to −1 were calculated, in a supercell of 60 atoms whose images lie 9.6 Å apart. There, at one mean-value k-point, away from Γ, VASP relaxed eight defect structures with PBEsol, and then, with r²SCAN, the best at each charge that the defect held. A relaxation stops, often at its first step in the second functional, once it is predicted to gain under 4 meV more in the first or 8 meV in the second, and that gain is counted. One that runs out of steps may have up to 50 meV left. The size correction (after Kumagai and Oba) uses a static permittivity of 28, from our DFT code's perturbation theory with r²SCAN. That functional gives this crystal a direct gap of only 0.48 eV, so the permittivity is a rough one, from a coarse k-mesh that avoids the points of high symmetry.", "Only the nearest neighbours are listed, so longer bonds may be left out."], "caution": "The crystal's structure or ground state is in some doubt; see the notes after the results.", "values": {"host_band_gap_eV": 0.63, "stable_charges": [0, -1], "transition_levels": [{"charges": "0/-1", "above_valence_band_eV": 0.01, "below_conduction_band_eV": 0.61, "kind": "shallow acceptor"}], "formation_energy_with_fermi_level_at_valence_band_top_eV": {"0": 0.94, "-1": 0.95}, "formation_energy_with_fermi_level_in_mid_gap_eV": 0.64, "growth_for_these_energies": {"favours_the_defect": "most", "chemical_potentials_from_elements_at_0_K_eV": {"Mg": -1.01, "Y": -2.8}, "in_equilibrium_with": ["the phases into which the crystal would decompose, in its place", "elemental Cu", "solid YSb from the Materials Project", "solid MgCuSb from the Materials Project"]}}, "structure": {"cell": {"a": 9.569}, "sites": [["Y", "12a", 0.375, 0, 0.25], ["Cu", "12b", 0.875, 0, 0.25], ["Sb", "16c", 0.0782, 0.0782, 0.0782]], "relaxed_in": "r²SCAN", "starting_structure": "a calculated one from the Materials Project"}, "ground_state": {"method": "r²SCAN", "program": "our DFT code", "energy_above_hull_meV_per_atom": 8, "magnetic_order": "none"}, "notes_on_the_results": {"notes": ["Aligned by the mean electrostatic potential, HSE06's valence-band top lies 0.18 eV below r²SCAN's, and its conduction-band bottom 0.02 eV above r²SCAN's, whose gap is 0.44 eV with the supercell's settings. These values leave out spin–orbit coupling, which narrows the ground state's gap by 0.09 eV. Unless it is said below, a deep level stays put while those edges move, so its depth changes by that edge's shift.", "The level (0/−1) is shallow: no deeper state of its hole was found by a search that began in PBEsol, and a hydrogen-like model with a calculated band mass of 0.74 free-electron masses binds it by roughly 0.013 eV.", "At a charge of −1, it has 4 Cu at 2.85 Å and 8 Sb at 3.24 to 3.42 Å, where Y had 4 Cu at 2.93 Å and 8 Sb at 3.26 to 3.37 Å.", "These energies put the crystal 8 meV per atom above its competing phases of other formulas, which is within the functional's error, so it is taken as level with them, which narrows the chemical potentials' range or fixes them.", "The remaining notes are on the crystal's structure and ground state.", "In r²SCAN, a gap as narrow as this crystal's is often half the real one, or less."]}, "run_times": {"this_property": ["Our DFT code, r²SCAN single point (20 atoms, 3×3×3 k-mesh): 8 s on 4 vCPUs (Intel Xeon 6975P-C).", "Our DFT code, HSE06 single point with band energies (20 atoms, 32 k-points, bands at 1 k-point): 2.5 min on 16 vCPUs (AMD EPYC).", "Our DFT code, r²SCAN single point with band energies (20 atoms, 4×4×4 k-mesh, bands at 4 k-points): 22 s on 4 vCPUs (AMD EPYC).", "Our DFT code, r²SCAN DFPT permittivity and Born charges with their ground state (20 atoms, 3×3×3 k-mesh): 4.9 min on 16 vCPUs (AMD EPYC).", "Our DFT code, r²SCAN DFPT Γ-point phonons with their ground state (20 atoms, 3×3×3 k-mesh): 21 min on 16 vCPUs (AMD EPYC).", "pydefect, finite-size charge corrections, 7 runs: 2 s each on 4 vCPUs (Intel Xeon), summing to 14 s.", "Its runs, timed or not, include those on the perfect crystal, and any on an element, but not those behind its hull of competing phases."]}}